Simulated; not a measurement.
{"formula": "C12H10N2S2", "space_group": "P2_1", "property": "Bader charges", "method": {"name": "r²SCAN+rVV10, with Bader's analysis of the density", "program": "our DFT code", "known_error": "In our tests on over 100 crystals, our DFT code's and VASP's mean charges of an element differed by 0.01 e in the median, and by about 0.3 e at most, in perchlorates, where our DFT code's match a calculation with all the electrons."}, "notes": ["Sites are numbered by element in the order of the structure's list, and are given only where an element's atoms differ by 0.05 e or more.", "A Bader charge is not an oxidation state: in a salt it's usually smaller, and in an alloy it also counts how the atoms share the space.", "Our own script averages the atoms' charges, and gives any maximum of the density on a bond between two like atoms of a non-metal or metalloid to those atoms.", "The remaining notes are on the crystal's structure and ground state.", "In a crystal of molecules, the gap in r²SCAN+rVV10 was typically 35 to 45% narrower than by G₀W₀ in our tests."], "structure": {"cell": {"a": 5.431, "b": 7.451, "c": 13.935, "beta": 97.55}, "sites": [["C", "2a", 0.0211, 0, 0.2273], ["C", "2a", 0.0527, 0.8991, 0.0452], ["C", "2a", 0.0927, 0.9795, 0.3311], ["C", "2a", 0.1242, 0.8527, 0.4964], ["C", "2a", 0.1741, 0.1082, 0.1662], ["C", "2a", 0.1984, 0.4056, 0.9184], ["C", "2a", 0.2095, 0.3973, 0.2656], ["C", "2a", 0.2876, 0.2761, 0.2011], ["C", "2a", 0.3069, 0.0302, 0.3893], ["C", "2a", 0.3247, 0.9579, 0.4837], ["C", "2a", 0.3561, 0.5542, 0.2754], ["C", "2a", 0.4545, 0.0504, 0.7807], ["H", "2a", 0.0322, 0.899, 0.9662], ["H", "2a", 0.0491, 0.375, 0.3026], ["H", "2a", 0.0887, 0.7807, 0.5605], ["H", "2a", 0.1517, 0.775, 0.0699], ["H", "2a", 0.3015, 0.5259, 0.9461], ["H", "2a", 0.3115, 0.2896, 0.9438], ["H", "2a", 0.3251, 0.6661, 0.3219], ["H", "2a", 0.3163, 0.1536, 0.786], ["H", "2a", 0.4491, 0.1125, 0.3641], ["H", "2a", 0.4789, 0.9816, 0.5397], ["N", "2a", 0.1624, 0.4066, 0.8134], ["N", "2a", 0.1993, 0.0546, 0.0803], ["S", "2a", 0.0861, 0.3403, 0.6059], ["S", "2a", 0.4586, 0.8583, 0.8474]], "relaxed_in": "r²SCAN+rVV10", "starting_structure": "a measured one from the Crystallography Open Database"}, "values": {"mean_charges_e": {"C": 0.09, "H": 0.08, "N": -1.19, "S": 0.29}, "charges_of_unlike_sites_e": {"C1": 0.74, "C2": 0.35, "C3": -0.24, "C4": -0.29, "C5": 0.74, "C6": 0.34, "C7": -0.02, "C8": -0.24, "C9": -0.02, "C10": 0.0, "C11": -0.01, "C12": -0.31, "H1": 0.04, "H2": 0.07, "H3": 0.1, "H4": 0.03, "H5": 0.04, "H6": 0.05, "H7": 0.08, "H8": 0.18, "H9": 0.09, "H10": 0.08}, "mean_basin_volumes_Å3": {"C": 10.6, "H": 6.7, "N": 15.7, "S": 25.5}}, "ground_state": {"method": "r²SCAN+rVV10", "program": "our DFT code", "energy_above_hull_meV_per_atom": 268, "magnetic_order": "none"}, "run_times": {"this_property": ["Our DFT code, r²SCAN+rVV10 single point with Bader charges (52 atoms, 72 k-points): 32 s on 16 vCPUs (AMD EPYC)."]}}